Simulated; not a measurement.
{"formula": "K2TeO3", "space_group": "P-3", "property": "electronic permittivity and Born charges", "method": {"name": "HSE06 perturbation theory, with the ions held, on the structure from r²SCAN", "program": "dft", "known_error": "In our tests of HSE06 on 19 crystals without moments, the electronic permittivity was typically 2% from the measured one, and at worst 35% too low."}, "notes": ["The indices and the reflectance, at normal incidence, hold well below the gap and above the vibrations, and the polarisability is by Clausius and Mossotti's relation. A single permittivity is a mean over directions, and the single index and the reflectance follow from the mean electronic permittivity. The principal indices are listed lowest first, and the birefringence is their spread.", "Tensors have x along a and y in the plane of a and b, and a Born tensor is that of the atom at its site's listed position, with a row for each direction of the field. An element's sites are numbered in the structure's order.", "The structure's stability wasn't tested in HSE06.", "The values leave out spin–orbit coupling.", "The remaining notes are on the crystal's structure and ground state.", "The gap in r²SCAN is typically 20 to 30% too narrow, by our tests."], "structure": {"cell": {"a": 6.293, "c": 7.045}, "sites": [["K", "1a", 0, 0, 0], ["K", "1b", 0, 0, 0.5], ["K", "2d", "1/3", "2/3", 0.1211], ["Te", "2d", "1/3", "2/3", 0.6419], ["O", "6g", 0.1058, 0.3792, 0.7635]], "relaxed_in": "r²SCAN", "starting_structure": "a measured one from the Crystallography Open Database"}, "values": {"electronic_permittivity": 2.63, "refractive_index": 1.62, "principal_refractive_indices": [1.583, 1.64, 1.64], "birefringence": 0.057, "reflectance_below_the_gap": 0.056, "electronic_polarisability_Å3_per_formula_unit": 10.1, "electronic_permittivity_tensor": [[2.69, 0, 0], [0, 2.69, 0], [0, 0, 2.51]], "born_charges_e": [{"site": "K1", "mean": 1.32, "tensor": [[1.3, 0.12, 0], [-0.12, 1.3, 0], [0, 0, 1.34]]}, {"site": "K2", "mean": 1.2, "tensor": [[1.28, 0.06, 0], [-0.06, 1.28, 0], [0, 0, 1.03]]}, {"site": "K3", "mean": 1.16, "tensor": [[1.1, -0.07, 0], [0.07, 1.1, 0], [0, 0, 1.28]]}, {"site": "Te", "mean": 2.14, "tensor": [[2.47, 0.04, 0], [-0.04, 2.47, 0], [0, 0, 1.49]]}, {"site": "O", "mean": -1.52, "tensor": [[-1.23, -0.36, 0.18], [-0.33, -2.01, 0.62], [0.02, 0.13, -1.32]]}]}, "ground_state": {"method": "r²SCAN", "program": "dft", "energy_above_hull_meV_per_atom": 0, "magnetic_order": "none"}, "run_times": {"this_property": ["HSE06 single point (12 atoms, 12 k-points): 8 s on 16 vCPUs (AMD EPYC).", "HSE06 DFPT permittivity and Born charges with their ground state (12 atoms, 12 k-points, further k-points of its own for the field's response): 29 s on 16 vCPUs (AMD EPYC).", "Together these used 9.9 vCPU-minutes."]}}